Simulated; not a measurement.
{"formula": "ZrZnIn", "space_group": "Cmmm", "property": "electric field gradients and quadrupole couplings", "method": {"name": "r²SCAN", "program": "dft", "known_error": "In our tests on 74 crystals, 83 quadrupole couplings of various elements lay typically 10% from the measured ones, and within 25% four times in five, though small ones can be far off."}, "notes": ["The gradients are for atoms at rest. Vzz is the tensor's principal value of largest size. A coupling is the size of eQVzz/h, for the isotope's tabulated quadrupole moment Q (Stone, IAEA, INDC(NDS)-0833, 2021). A site's number counts its element's sites in the structure's order.", "Spin–orbit coupling is left out, which can move the gradients at and beside In. In our tests it moved some heavy elements' by next to nothing, and Bi's in Bi₂Se₃ by over half."], "caution": "Some of these results are doubtful; see the notes after them.", "structure": {"cell": {"a": 4.213, "b": 12.96, "c": 4.303}, "sites": [["Zr", "4i", 0, 0.3465, 0], ["Zn", "2a", 0, 0, 0], ["Zn", "2c", 0.5, 0, 0.5], ["In", "4j", 0, 0.1635, 0.5]], "relaxed_in": "r²SCAN", "starting_structure": "a calculated one from the Open Quantum Materials Database"}, "values": {"sites": {"Zr": {"Vzz_1e21_V_per_m2": 4.39, "asymmetry": 0.91, "isotope": "91Zr", "quadrupole_coupling_size_MHz": 18.7, "highest_NQR_line_MHz": 5.02}, "Zn1": {"Vzz_1e21_V_per_m2": 5.03, "asymmetry": 0.93, "isotope": "67Zn", "quadrupole_coupling_size_MHz": 14.8, "highest_NQR_line_MHz": 3.97}, "Zn2": {"Vzz_1e21_V_per_m2": 4.62, "asymmetry": 0.5, "isotope": "67Zn", "quadrupole_coupling_size_MHz": 13.6, "highest_NQR_line_MHz": 3.91}, "In": {"Vzz_1e21_V_per_m2": 12.5, "asymmetry": 0.91, "Vzz_axis": "along b", "isotope": "115In", "quadrupole_coupling_size_MHz": 234, "highest_NQR_line_MHz": 36.2}}}, "ground_state": {"method": "r²SCAN", "program": "dft", "energy_above_hull_meV_per_atom": 28, "magnetic_order": "none"}, "notes_on_the_results": {"notes": ["By Löwdin's projections, In's p orbital along the axis of Vzz holds 0.80 electrons, and the two across it 0.92 each on average. These counts move charge from anions to cations, so they compare only between sites with like neighbours, and to about 0.03 electron. In our tests an imbalance of under 0.2 electron followed the gradient poorly.", "At Zr, Zn1 and Zn2, a coarser mesh of k-points may change the gradient by up to a quarter, or by 0.04 × 10²¹ V/m² where it is small.", "Where the asymmetry is near 1, Vzz's sign and axis say little."]}, "run_times": {"this_property": ["r²SCAN single point with electric field gradients (6 atoms, 3,600 k-points): 18 s on 16 vCPUs (AMD EPYC).", "r²SCAN single point with electric field gradients (6 atoms, 1,500 k-points): 28 s on 4 vCPUs (AMD EPYC).", "r²SCAN single point (6 atoms, 756 k-points): 25 s on 4 vCPUs (AMD EPYC).", "Together these used 8.3 vCPU-minutes."]}}